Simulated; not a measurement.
{"formula": "WMnRh2", "space_group": "P4/mmm", "property": "electric field gradients and quadrupole couplings", "method": {"name": "r²SCAN", "program": "dft", "known_error": "In our tests on 74 crystals, none a known magnet or with a U, 83 quadrupole couplings lay typically 10% from the measured ones, but small ones can be far off, and in four salts with nearly degenerate d orbitals Fe's Mössbauer splittings were mostly 1.6 to 3 times too large."}, "notes": ["The gradients are for atoms at rest. Vzz is the tensor's principal value of largest size. A coupling is the size of eQVzz/h, for the isotope's tabulated quadrupole moment Q (Stone, IAEA, INDC(NDS)-0833, 2021).", "Spin–orbit coupling is left out, which can move the gradients at and beside W. In our tests it moved some heavy elements' by next to nothing, and Bi's in Bi₂Se₃ by over half.", "We haven't compared a gradient at W with measurement, so the known error doesn't cover it.", "The gradients are those of the magnetic state, whose order, uneven filling of the orbitals or slight distortion can give a site a gradient or an asymmetry that the structure's symmetry forbids. Where it makes a site's atoms differ, the largest is given. An NQR line leaves out the hyperfine field of that order, which would split it.", "The remaining notes are on the crystal's structure and ground state.", "r²SCAN can give a metal moments that are too large, or that the real one lacks, and can choose the wrong order."], "caution": "Some of these results are doubtful; see the notes after them.", "structure": {"cell": {"a": 3.879, "c": 3.735}, "sites": [["W", "1a", 0, 0, 0], ["Mn", "1c", 0.5, 0.5, 0], ["Rh", "2e", 0, 0.5, 0.5]], "relaxed_in": "r²SCAN", "starting_structure": "a calculated one from the Alexandria database"}, "values": {"sites": {"W": {"Vzz_1e21_V_per_m2": -0.11, "asymmetry": 0.0}, "Mn": {"Vzz_1e21_V_per_m2": 0.75, "asymmetry": 0.0, "Vzz_axis": "along c", "isotope": "55Mn", "quadrupole_coupling_size_MHz": 6.02, "highest_NQR_line_MHz": 1.81}, "Rh": {"Vzz_1e21_V_per_m2": 2.77, "asymmetry": 0.4}}}, "ground_state": {"method": "r²SCAN", "program": "dft", "energy_above_hull_meV_per_atom": 131, "magnetic_order": "ferrimagnetic"}, "notes_on_the_results": {"notes": ["By Löwdin's projections, Mn's d orbitals hold 5.62 electrons, and dxy + dx²−y² − (dxz + dyz)/2 − dz² is +0.07, with z along the axis of Vzz. These counts move charge from anions to cations, so they compare only between sites with like neighbours, and to about 0.03 electron. A positive imbalance makes Vzz more positive, but uneven p orbitals, which aren't counted, often outweigh it.", "At W and Rh, a coarser mesh of k-points may change the gradient by up to a quarter, or by 0.04 × 10²¹ V/m² where it is small."]}, "run_times": {"this_property": ["r²SCAN single point with electric field gradients, 2 runs (4 atoms, spin-polarised): 43 s (6,750 k-points) and 1.8 min (17,640 k-points) on 16 vCPUs (AMD EPYC).", "r²SCAN single point (4 atoms, 3,744 k-points, spin-polarised): 1.8 min on 4 vCPUs (AMD EPYC).", "Together these used 47 vCPU-minutes."]}}